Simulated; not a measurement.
{"formula": "Sc3O3N", "space_group": "P2_1/m", "property": "spin–orbit splittings at the band edges", "method": {"name": "r²SCAN with spin–orbit coupling", "program": "dft", "known_error": "In our tests on 11 semiconductors with no atom heavier than tellurium, r²SCAN's split-off energies were typically 5% under the measured ones (in Carrier and Wei, arXiv:cond-mat/0403409), while its gaps are usually too narrow, and its spin splittings have had only one test against measurement (Sakano et al., arXiv:1205.3005)."}, "notes": ["The bands, and so the gap, were made self-consistent with spin–orbit coupling, with no atom moved.", "The crystal has an inversion, which with time reversal keeps every level twofold, so no band's spins are split.", "Coordinates of k are in the reciprocal axes of the conventional cell.", "The remaining notes are on the crystal's structure and ground state.", "The gap in r²SCAN is typically 20 to 30% too narrow, by our tests."], "values": {"r²SCAN_gap_without_the_coupling_eV": 1.6, "r²SCAN_gap_with_the_coupling_eV": 1.59, "valence_top_at": "near k = (0.23, 0, −0.04)", "conduction_bottom_at": "zone-boundary point k = (0, 0, 0.5)", "valence_spin_splitting_meV": 0, "valence_spin_splitting_coefficient_α_eV_Å": 0, "conduction_spin_splitting_meV": 0, "conduction_spin_splitting_coefficient_α_eV_Å": 0}, "structure": {"cell": {"a": 5.951, "b": 3.143, "c": 8.728, "beta": 100.1}, "sites": [["Sc", "2e", 0.0867, 0.25, 0.359], ["Sc", "2e", 0.233, 0.25, 0.9433], ["Sc", "2e", 0.5894, 0.25, 0.3512], ["O", "2e", 0.015, 0.25, 0.1216], ["O", "2e", 0.5485, 0.25, 0.1191], ["O", "2e", 0.6524, 0.25, 0.6152], ["N", "2e", 0.1589, 0.25, 0.6298]], "relaxed_in": "r²SCAN", "starting_structure": "a calculated one from the Alexandria database"}, "ground_state": {"method": "r²SCAN", "program": "dft", "energy_above_hull_meV_per_atom": 89, "magnetic_order": "none"}, "notes_on_the_results": {"notes": ["Without the coupling, neither edge is a threefold level that lies clear of the other bands, so no split-off energy is given."]}, "run_times": {"this_property": ["r²SCAN+SOC single point with band energies (14 atoms, 60 k-points, with a search for the band edges over many further k-points): 16 s on 16 vCPUs (AMD EPYC)."]}}